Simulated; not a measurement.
{"formula": "Bi2OSe2", "space_group": "Ibam", "property": "relaxed structure and formation energy", "method": {"name": "r²SCAN", "program": "dft", "known_error": "On layered and molecular crystals in our tests, it missed measured formation enthalpies by 0.09 eV per atom on average, and without dispersion forces made volumes 4% too large. Its competing phases and elements may have used one too. Put on one zero, their energies agreed within 0.13 meV per atom in nine of ten, but about one magnetic run in fifty ended in another state."}, "notes": ["A learned potential took the relaxation's first steps, and DFT finished it. No distortion of lower symmetry was looked for, except any that an order of spins or orbitals brings, so the crystal may be unstable against one.", "The values with spin–orbit coupling rest on a further run, with no atom moved. All the others leave it out. In our tests on four compounds of Pb, formation energies lay 0.12 eV per atom below measured enthalpies on average without the coupling, and 0.03 below with it.", "The hull is built from a list of measured and predicted phases of these elements, in the same method. Most of those were relaxed by a learned potential and then loosely by DFT, which in a few left the potential's cell as it was.", "Without spin–orbit coupling, which lowers free atoms of Tl, Pb, Bi and Po, the cohesive energy is too high.", "The formation energy is relative to rhombohedral Bi, O₂ molecules and trigonal Se.", "Without spin–orbit coupling, the gap in r²SCAN of a compound of Pb, Bi or Po can be far wider than the real one, as it is in PbTe and Bi₂Te₃.", "With spin–orbit coupling a gap in r²SCAN is usually too narrow, so it needn't be nearer the real one than the gap without."], "structure": {"cell": {"a": 7.041, "b": 11.72, "c": 5.87}, "sites": [["Bi", "8j", 0.2162, 0.0893, 0], ["O", "4a", 0, 0, 0.25], ["Se", "8j", 0.1518, 0.3676, 0]], "relaxed_in": "r²SCAN", "before_relaxation": {"source": "a calculated one from the Alexandria database", "space_group": "Ibam", "cell": {"a": 7.14, "b": 11.609, "c": 5.885}, "sites": [["Bi", "8j", 0.2168, 0.0919, 0], ["O", "4a", 0, 0, 0.25], ["Se", "8j", 0.1463, 0.3645, 0]]}}, "values": {"formation_energy_eV_per_atom": -0.638, "energy_above_hull_meV_per_atom": 102, "cohesive_energy_eV_per_atom": 3.13, "band_gap_eV": 1.34, "gap_is_direct": false, "least_direct_gap_eV": 1.35, "density_g_per_cm3": 8.12, "volume_Å3_per_atom": 24.22, "magnetic_order": "none", "formation_energy_with_spin_orbit_eV_per_atom": -0.5, "band_gap_with_spin_orbit_eV": 0.87, "least_direct_gap_with_spin_orbit_eV": 0.9, "dimensions_of_bonding": 2, "is_polar": false, "nearest_neighbours_Å": {"Bi–O": 2.36, "Bi–Se": 2.76}, "neighbours": {"Bi": "2 O at 2.36 Å (77° apart) and 5 Se (1 at 2.76 and 4 at 3.11 to 3.29 Å) [distorted BiO₂Se₅ pentagonal bipyramid]", "O": "4 Bi at 2.36 Å", "Se": "5 Bi (1 at 2.76 and 4 at 3.11 to 3.29 Å)"}, "shortest_distances_of_other_pairs_Å": {"Bi–Bi": 3.61}, "lowest_mixture_of_other_formulas": [{"formula": "Bi2Se3", "space_group": "R-3m", "share_of_atoms": 0.5, "formation_energy_eV_per_atom": -0.431, "structure_is_from": "the Materials Project"}, {"formula": "Bi2O2Se", "space_group": "I4/mmm", "share_of_atoms": 0.5, "formation_energy_eV_per_atom": -1.048, "structure_is_from": "the Materials Project"}], "energy_above_that_mixture_meV_per_atom": 102}, "notes_on_the_results": {"notes": ["Through its 2 O and 5 Se, Bi shares faces with 2 Bi, edges with 6 Bi, and corners with 8 Bi.", "The strongest bonds, judged by their lengths, form layers, and the shortest contact between those is Bi–Se at 3.29 Å.", "Another structure of this formula, one from the Materials Project in space group P4/nmm, lies 72 meV per atom below the crystal. That structure has a formation energy of −0.710 eV per atom and 24.3 Å³ per atom, and is listed with 10 atoms in its primitive cell. On its own mesh of k-points, that structure's gap is 1.1 eV in r²SCAN.", "No moments survive from a start with parallel spins.", "The band gap is indirect, from a point near k = (0, 0, 0.33) to a point near k = (0.46, 0, 0). The least direct gap lies at a point near k = (0.45, 0, 0). Here k is in the reciprocal axes of the conventional cell."]}, "run_times": {"relaxation_and_ground_state": ["The learned potential PET-MAD, first guess at the structure, which DFT may not use (10 atoms): 9 s on 4 vCPUs (Intel Xeon).", "r²SCAN single point, 2 runs (10 atoms): 6 s (32 k-points) and 12 s (48 k-points, spin-polarised) on 4 vCPUs (AMD EPYC).", "r²SCAN relaxation (10 atoms, 48 k-points, 9 steps): 17 s on 4 vCPUs (AMD EPYC).", "r²SCAN relaxation (10 atoms, 160 k-points, 2 steps): 7 s on 16 vCPUs (AMD EPYC).", "r²SCAN single point with band energies, 3 runs (10 atoms, 48 k-points): from 12 s (bands at 34 k-points) to 21 s (bands at 67 k-points) on 4 vCPUs (AMD EPYC), summing to 48 s.", "r²SCAN+SOC single point with band energies, 2 runs (10 atoms, 32 k-points): 11 s (bands at 11 k-points) and 12 s (with a search for the band edges over many further k-points) on 16 vCPUs (AMD EPYC).", "Together these used 14 vCPU-minutes."]}}